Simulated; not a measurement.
{"formula": "Ba5Si2N6", "space_group": "C2/c", "property": "relaxed structure and formation energy", "method": {"name": "r²SCAN", "program": "dft", "known_error": "On compounds other than oxides and halides in our tests, it missed measured formation enthalpies by 0.06 eV per atom and volumes by 1.6% on average. Its competing phases and elements may have used any of our builds. Put on one zero, their energies agreed within 0.13 meV per atom in nine of ten, but about one magnetic run in fifty ended in another state."}, "notes": ["A learned potential took the relaxation's first steps, and DFT finished it. No distortion of lower symmetry was looked for, except any that an order of spins or orbitals brings, so the crystal may be unstable against one.", "The hull is built from a list of measured and predicted phases of these elements, in the same method. Most of those were relaxed by a learned potential and then loosely by DFT, which in a few left the potential's cell as it was.", "A label such as Ba1 counts that element's sites, in the structure's order.", "The formation energy is relative to bcc Ba, diamond Si and N₂ molecules.", "The gap in r²SCAN is typically 20 to 30% too narrow, by our tests."], "structure": {"cell": {"a": 10.442, "b": 6.894, "c": 14.127, "beta": 100.12}, "sites": [["Ba", "4e", 0, 0.1039, 0.25], ["Ba", "8f", 0.057, 0.2348, 0.9929], ["Ba", "8f", 0.1556, 0.4372, 0.7114], ["Si", "8f", 0.226, 0.3561, 0.4268], ["N", "8f", 0.0711, 0.4342, 0.3755], ["N", "8f", 0.1549, 0.0708, 0.6408], ["N", "8f", 0.2244, 0.0926, 0.4475]], "relaxed_in": "r²SCAN", "before_relaxation": {"source": "a calculated one from the Alexandria database", "space_group": "C2/c", "cell": {"a": 10.555, "b": 7.032, "c": 14.189, "beta": 99.84}, "sites": [["Ba", "4e", 0, 0.1032, 0.25], ["Ba", "8f", 0.0554, 0.2333, 0.9919], ["Ba", "8f", 0.1556, 0.4385, 0.7106], ["Si", "8f", 0.2259, 0.3562, 0.4269], ["N", "8f", 0.0719, 0.4375, 0.3774], ["N", "8f", 0.1552, 0.0748, 0.6422], ["N", "8f", 0.2197, 0.0958, 0.4473]]}}, "values": {"formation_energy_eV_per_atom": -1.08, "energy_above_hull_meV_per_atom": 7, "cohesive_energy_eV_per_atom": 4.79, "band_gap_eV": 1.34, "gap_is_direct": false, "least_direct_gap_eV": 1.36, "density_g_per_cm3": 5.49, "volume_Å3_per_atom": 19.25, "magnetic_order": "none", "dimensions_of_bonding": 3, "is_polar": false, "nearest_neighbours_Å": {"Si–N": 1.74, "Ba–N": 2.62}, "neighbours": {"Ba1": "6 N (2 at 2.71, 2 at 2.90 and 2 at 3.31 Å)", "Ba2": "7 N at 2.83 to 3.37 Å [1 more N at 3.62 Å]", "Ba3": "5 N at 2.62 to 2.77 Å", "Si": "4 N at 1.74 to 1.84 Å and 1 Si at 2.51 Å [SiN₄ tetrahedron, angles 93 to 116°]", "N1 and N2": "1 Si at 1.74 to 1.77 Å and 5 Ba at 2.62 to 3.02 Å", "N3": "2 Si at 1.79 and 1.84 Å (87° apart) and 5 Ba at 2.76 to 3.37 Å"}, "shortest_distances_of_other_pairs_Å": {"Ba–Si": 3.21, "Ba–Ba": 3.47}, "lowest_mixture_of_other_formulas": [{"formula": "BaSiN2", "space_group": "Cmce", "share_of_atoms": 0.615, "formation_energy_eV_per_atom": -1.372, "structure_is_from": "the Materials Project"}, {"formula": "Ba12N7", "space_group": "P2/m", "share_of_atoms": 0.344, "formation_energy_eV_per_atom": -0.624, "structure_is_from": "our own calculations"}, {"formula": "BaN2", "space_group": "C2/c", "share_of_atoms": 0.041, "formation_energy_eV_per_atom": -0.68, "structure_is_from": "the Materials Project"}], "energy_above_that_mixture_meV_per_atom": 7}, "measured": ["Measured on Ba5Si2N6 (P212121): volume 18.66 Å³/atom (diffraction)."], "notes_on_the_results": {"notes": ["Through its 6 N, Ba1 shares faces with 2 Ba, edges with 6 Ba and 2 Si, and corners with 6 Ba (Ba–N–Ba 100 to 162°) and 4 Si. Through its 7 N, Ba2 shares faces with 2 Ba, edges with 5 Ba and 4 Si, and corners with 11 Ba and 2 Si. Through its 5 N, Ba3 shares edges with 5 Ba and 2 Si, and corners with 10 Ba (Ba–N–Ba 94 to 172°) and 2 Si. Through its 4 N, Si shares edges with 7 Ba and 1 Si, and corners with 6 Ba.", "Another structure of this formula, a measured one (COD 1005021) in space group P2_12_12_1, lies 6 meV per atom below the crystal. That structure has a formation energy of −1.086 eV per atom and 18.9 Å³ per atom, and is listed with 52 atoms in its primitive cell. On its own mesh of k-points, that structure's gap is 1.9 eV in r²SCAN.", "The relaxed crystal is itself among the listed phases, one built by analogy with a form of Ca₅Si₂N₆.", "No moments survive from a start with parallel spins.", "The band gap is indirect, from the zone-boundary point k = (1, 0, 0) to Γ. The least direct gap lies at Γ. Here k is in the reciprocal axes of the conventional cell."]}, "run_times": {"relaxation_and_ground_state": ["The learned potential PET-MAD, first guess at the structure, which DFT may not use (26 atoms): 19 s on 4 vCPUs (AMD EPYC).", "r²SCAN single point, 2 runs (26 atoms): 7 s (24 k-points, spin-polarised) and 11 s (100 k-points) on 16 vCPUs (AMD EPYC).", "r²SCAN relaxation (26 atoms, 24 k-points, 6 steps): 17 s on 16 vCPUs (Intel Xeon).", "r²SCAN single point with band energies, 2 runs (26 atoms, 24 k-points): 6 s (bands at 10 k-points) and 27 s (bands at 49 k-points) on 16 vCPUs.", "Together these used 19 vCPU-minutes."]}}